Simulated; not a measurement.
{"formula": "K2Na2ThO4", "space_group": "C2/m", "property": "refractive index and optical absorption", "method": {"name": "r²SCAN by independent particles, moved to HSE06's gap, without excitons, local fields, phonons or spin–orbit coupling", "program": "dft", "known_error": "In our tests on 54 crystals with direct gaps over 1.2 eV, it missed the refractive index measured below the gap by 3% on average, while Abbe numbers were about a quarter too high, and absorption near the edge was often only half the measured."}, "notes": ["The onsets share the error of HSE06's gap. In our tests on 150 semiconductors to which it gave 1 to 4 eV, HSE06 missed the measured gap by 0.3 eV on average, and was up to about 1 eV too narrow in ionic ones.", "The remaining notes are on the crystal's structure and ground state.", "The gap in r²SCAN is typically 20 to 30% too narrow, by our tests.", "With spin–orbit coupling a gap in r²SCAN is usually too narrow, so it needn't be nearer the real one than the gap without."], "caution": "Some of these results are doubtful; see the notes after them.", "values": {"refractive_index_at_long_wavelengths": 1.7, "electronic_permittivity": 2.9, "refractive_index_at_589_nm": 1.74, "refractive_index_at_589_nm_by_polarisation": {"at 21° from c": 1.7, "along b": 1.73, "at 58° from a": 1.79}, "birefringence_at_long_wavelengths": 0.075, "birefringence_at_589_nm": 0.093, "abbe_number": 25, "onset_of_direct_absorption_at_1_per_μm_eV": 3.43, "onset_above_band_gap_eV": 0.08, "onset_of_direct_absorption_at_10_per_μm_eV": 4.76, "direct_absorption_at_589_nm_per_μm": 0, "efficiency_of_an_ideal_solar_cell_0.5_μm_thick_by_direct_absorption_percent": 1.4}, "structure": {"cell": {"a": 12.641, "b": 3.724, "c": 8.879, "beta": 126.84}, "sites": [["K", "4i", 0.1811, 0, 0.7892], ["Na", "4i", 0.3509, 0, 0.6128], ["Th", "2a", 0, 0, 0], ["O", "4i", 0.2016, 0, 0.2881], ["O", "4i", 0.4376, 0, 0.1013]], "relaxed_in": "r²SCAN", "starting_structure": "a calculated one from the Alexandria database"}, "ground_state": {"method": "r²SCAN", "program": "dft", "energy_above_hull_meV_per_atom": 11, "magnetic_order": "none"}, "notes_on_the_results": {"notes": ["Every transition is moved up by 0.93 eV, which makes the least direct gap 3.36 eV, as in HSE06. That is also its band gap.", "The transition across r²SCAN's least direct gap, at Γ, is weak: its Kane energy 2|p|²/m is 0.41 eV, as a mean over polarisations. No transition at that point up to 3.0 eV higher has a mean Kane energy of 1 eV.", "Some polarisation reaches 1 per μm at 3.37 eV, and at 4.24 eV all of them do, a spread of 0.87 eV. The first polarisation lies at 63° from c and the last at 11° from c, 74° apart.", "Up to 10 eV, the mean ε₂, smoothed by 0.1 eV, has peaks of 3.9 at 8.2 eV and 3.0 at 9.1 eV.", "Spin–orbit coupling, which is left out, narrows the least direct gap by 0.11 eV, and may move the onsets by as much."]}, "run_times": {"this_property": ["HSE06 single point with band energies (9 atoms, 72 k-points, bands at 3 k-points): 24 s on 16 vCPUs (Intel Xeon).", "r²SCAN single point with independent-particle optics (9 atoms, 108 k-points, 82 bands, k·p interpolation between the k-points): 30 s on 4 vCPUs (AMD EPYC).", "r²SCAN single point with independent-particle optics (9 atoms, 108 k-points, 1 k-point for the optics, 27 empty bands): 10 s on 4 vCPUs (AMD EPYC).", "Together these used 9.1 vCPU-minutes."]}}